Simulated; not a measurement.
{"formula": "Ba2MgH6", "space_group": "P-3m1", "property": "lattice thermal conductivity", "of": {"temperature_K": 600}, "method": {"name": "the phonons' Boltzmann equation with three-phonon, four-phonon and isotope scattering, and wave-like tunnelling between branches, on forces from r²SCAN", "program": "The DFT code, phono3py 4.13 and FourPhonon 1.3, with our own scripts for the force constants", "known_error": "In our tests near 300 K, some in PBEsol, crystals that were too anharmonic for this method or had imaginary modes came out at 0.3 to 4 times the measured value."}, "notes": ["The crystal is taken as perfectly ordered, and any mixing of its elements on one kind of site, as in a solid solution, would usually lower the conductivity, and greatly if their masses differ widely.", "Wavevectors q are in the reciprocal axes of the conventional cell.", "The remaining notes are on the crystal's structure and ground state.", "The gap in r²SCAN is typically 20 to 30% too narrow, by our tests."], "caution": "Some of these results are doubtful; see the notes after them.", "values": {"conductivity_W_per_m_K": null}, "structure": {"cell": {"a": 5.694, "c": 4.519}, "sites": [["Ba", "2d", "1/3", "2/3", 0.2672], ["Mg", "1a", 0, 0, 0], ["H", "6i", 0.171, 0.829, 0.7751]], "relaxed_in": "r²SCAN", "starting_structure": "a calculated one from the Materials Project"}, "ground_state": {"method": "r²SCAN", "program": "dft", "energy_above_hull_meV_per_atom": 0, "magnetic_order": "none"}, "notes_on_the_results": {"notes": ["The conductivity isn't settled, since at 600 K the calculated widths of its phonons are on average 9.4% of their frequencies, and we trust this perturbation theory only up to 8%. The fitted force constants give no imaginary phonon.", "The solution itself came to 2.45 W/(m K), as a mean over directions. That and the figures below may be far off, and count as no values. In our tests, crystals that were too anharmonic mostly came out at 0.4 to 0.9 times their measured conductivities, but CuI at 4 times. The force constants were fitted to the forces in 100 randomly displaced supercells, with Born charges found by perturbation theory with r²SCAN.", "By direction, the solution came to 2.28 W/(m K) in the plane of a and b, and 2.79 along c.", "The heat capacity is 2.39 MJ/(m³ K). In displacements as large as classical thermal motion's, the cubic forces are 26% of the harmonic ones. The strongest bonds set that figure, which says little of a loosely held atom. Over all the modes, most of which carry little heat, the phonons' widths are on average 9.4% of their frequencies. Four-phonon collisions make 10% of the scattering of those that carry the heat.", "Half of the heat is carried by phonons below 57 cm⁻¹, and nine tenths below 106, in a spectrum that reaches 1241 and whose widest gap runs from 261 to 421. Half is carried by free paths of over 19 nm, in modes that hold 0.88% of the heat capacity. Half is carried by phonons that are faster than 2.5 km/s, and half by those that live longer than 6.2 ps. These medians follow whichever modes still carry the heat, so more scattering can raise them.", "By frequency, in steps of 100 cm⁻¹ from zero, the shares of the heat are 88, 6, 0, 0, 0 and 1%, with 4% above 600. By branch, counted from the lowest at each wavevector, the first 6 carry 23, 26, 31, 5, 4 and 4%, and the other 21 together 6%.", "These are the 8 modes with the largest shares of the heat on this mesh of 1,053 wavevectors, each with its number of equivalent wavevectors, its frequency, speed and lifetime, and their joint share: branch 1 at q = (1/9, 0, 0), ×6, 21 cm⁻¹, 2.8 km/s, 25 ps, 3.7%; branch 3 at q = (1/9, 0, 0), ×6, 35 cm⁻¹, 4.5 km/s, 9.6 ps, 3.7%; branch 3 at q = (0, 1/9, 1/13), ×6, 45 cm⁻¹, 4.5 km/s, 11 ps, 3.4%; branch 2 at q = (1/9, 0, 0), ×6, 22 cm⁻¹, 3.0 km/s, 21 ps, 3.3%; branch 3 at q = (0, 0, 1/13), ×2, 25 cm⁻¹, 4.3 km/s, 38 ps, 3.3%; branch 3 at q = (1/9, 0, 1/13), ×6, 40 cm⁻¹, 4.0 km/s, 10 ps, 2.6%; branch 2 at q = (1/9, 0, 1/13), ×6, 30 cm⁻¹, 3.1 km/s, 18 ps, 2.4%; branch 3 at q = (1/9, 1/9, 1/13), ×12, 63 cm⁻¹, 3.9 km/s, 5.2 ps, 1.9%. The modes nearest Γ also stand for the longer waves that the mesh misses, so their shares, and those of the lowest frequencies, depend on the mesh.", "It would be 10% higher without four-phonon scattering, the same with one isotope of each element, and 1% lower by relaxation times, which treat every collision as resisting the flow. Tunnelling between modes gives 19% of it, or 0.47 W/(m K), which is left out of the shares of the heat above. Our own correction for the longest sound waves, which phono3py's mesh samples poorly, gives 10% of the conductivity. In grains of 100 nm, whose walls scatter every phonon, it is 2.03 W/(m K), or 83% as much. That includes 0.47 W/(m K) of tunnelling, which was calculated again with the walls' scattering added to the modes' widths. Of the heat in those grains, tunnelling aside, half is carried below 60 cm⁻¹ and nine tenths below 112, and the lowest three branches carry 76%. With tunnelling, the conductivity within such a grain is 1.91 W/(m K) along a, 1.91 along b and 2.26 along c. Tunnelling isn't calculated again for the mean values without four-phonon scattering and with one isotope of each element, but is held at 0.47 W/(m K).", "By the fitted force constants, the lowest optical mode at Γ is 98 cm⁻¹, moving the atoms mostly along c, with 100% of its kinetic energy on Ba; and the lowest mode of the waves that double the cell, at L, is 66 cm⁻¹, with 93% of its kinetic energy on Ba. A mode can be low because its atoms are heavy, so these shares needn't show which atom is held most loosely.", "At 600 K its phonons are strongly damped. Heat then also shifts their frequencies, which is left out, and can change the value by a third or more. Hydrogen's zero-point motion is large, and its effect on the force constants is left out. In our test, r²SCAN gave LiH 1.5 times its measured conductivity, and NaH 3 times a pressed pellet's.", "A separate calculation of its harmonic spectrum, by frozen waves, found no imaginary mode at its own wavevectors."]}, "run_times": {"this_property": ["Drawing of randomly displaced supercells: 1 s on 4 vCPUs (Intel Xeon).", "r²SCAN single point, 42 runs: from 7 s (36 atoms, 12 k-points) to 21 s (45 atoms, 9 k-points) on 4 vCPUs (AMD EPYC), summing to 9.2 min.", "r²SCAN single point, 62 runs: from 4 s (36 atoms, 16 k-points) to 12 s (45 atoms, 12 k-points) on 16 vCPUs, summing to 7.7 min.", "r²SCAN DFPT permittivity and Born charges with their ground state (9 atoms, 80 k-points, further k-points of its own for the field's response): 9 s on 4 vCPUs (AMD EPYC).", "phono3py and FourPhonon, phonon Boltzmann transport with three-phonon scattering and randomly sampled four-phonon processes, after a fit of force constants to given forces (9 atoms, 1,053 three-phonon q-points): 3.4 min on 16 vCPUs (AMD EPYC).", "Together these used 3.6 vCPU-hours."]}}